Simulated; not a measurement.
{"series": "Guests making the same hops into vacancies of amorphous Pd₈₀Si₂₀: hop 1, between sites of Pd", "what_changes": "the guest", "about": "These values are gathered from the members' own records, and the series may have further members that aren't given here. A pair of members is compared in the methods that have both. The methods disagree on it if two put it in opposite orders, each by more than any stated margin, and it's otherwise too close to tell if one is within that margin. Signs are counted likewise. A percentage is null where the mean size is within the margin. Agreement between methods doesn't show that they're right.", "quantities": [{"quantity": "the energy of putting the guest on that site, against both elements, in eV", "methods_and_checks": ["Plane-wave PAW DFT, on paths that a learned potential proposed, in cells of 100 to 120 atoms that learned potentials quenched. The other methods are single points on them, and PBEsol's and RPBE's are scaled to their own volumes. This missed its check. In 16 cases in Pd–Cu–Si and Fe–Ni–B glasses, changes between guests in the main method's mean activation over the host's own atom were set against those in measured activation energies of diffusion (as tabulated by Faupel et al., Rev. Mod. Phys., 2003). They were off by a mean of 0.92 eV, or 105% of their measured size, and 20 of the 45 over 0.3 eV had the right sign. No barrier, binding, substitution energy or vacancy's energy was checked by itself. Sites differ, and one guest's barriers in one host scatter by a median 60% of their mean."], "members": [{"member": "Be", "r²SCAN": -0.08, "PBEsol": -0.1, "RPBE": -0.15}, {"member": "B", "note": "With no vacancy beside it, the guest slid 1.2 Å off the site.", "r²SCAN": 1.1, "PBEsol": 1.18, "RPBE": 0.97}, {"member": "Na", "r²SCAN": 0.1, "PBEsol": 0.33, "RPBE": 0.16}, {"member": "Mg", "r²SCAN": -1.17, "PBEsol": -1.22, "RPBE": -1.21}, {"member": "Al", "r²SCAN": -1.13, "PBEsol": -1.19, "RPBE": -1.13}, {"member": "Si", "r²SCAN": -0.42, "PBEsol": -0.66, "RPBE": -0.45}, {"member": "K", "r²SCAN": 1.35, "PBEsol": 1.61, "RPBE": 1.51}, {"member": "Ti", "r²SCAN": -1.05, "PBEsol": -1.17, "RPBE": -0.99}, {"member": "V", "r²SCAN": 0.13, "PBEsol": 0.29, "RPBE": 0.29}, {"member": "Cr"}, {"member": "Mn"}, {"member": "Fe"}, {"member": "Co"}, {"member": "Ni"}, {"member": "Cu", "r²SCAN": 0.28, "PBEsol": 0.28, "RPBE": 0.24}, {"member": "Zn", "r²SCAN": -0.36, "PBEsol": -0.35, "RPBE": -0.35}, {"member": "Ga", "r²SCAN": -0.55, "PBEsol": -0.62, "RPBE": -0.55}, {"member": "Y", "r²SCAN": -2.35, "PBEsol": -2.38, "RPBE": -2.25}, {"member": "Zr", "r²SCAN": -1.93, "PBEsol": -2.06, "RPBE": -1.82}, {"member": "Nb", "r²SCAN": -0.18, "PBEsol": -0.41, "RPBE": -0.16}, {"member": "Mo", "r²SCAN": 1.29, "PBEsol": 1.03, "RPBE": 1.18}, {"member": "Ru", "r²SCAN": 1.33, "PBEsol": 1.32, "RPBE": 1.31}, {"member": "Rh", "PBEsol": 0.5, "RPBE": 0.47}, {"member": "Ag", "r²SCAN": 0.24, "PBEsol": 0.24, "RPBE": 0.25}, {"member": "In", "r²SCAN": -0.87, "PBEsol": -0.85, "RPBE": -0.7}, {"member": "Sn", "r²SCAN": -0.78, "PBEsol": -0.87, "RPBE": -0.73}, {"member": "Sb", "r²SCAN": -0.31, "PBEsol": -0.52, "RPBE": -0.33}, {"member": "La", "r²SCAN": -2.01, "PBEsol": -1.93, "RPBE": -1.95}, {"member": "Hf", "r²SCAN": -1.97, "PBEsol": -2.11, "RPBE": -1.88}, {"member": "Ta", "r²SCAN": -0.28, "PBEsol": -0.56, "RPBE": -0.3}, {"member": "W", "r²SCAN": 1.55, "PBEsol": 1.2, "RPBE": 1.4}, {"member": "Re", "r²SCAN": 1.98, "PBEsol": 1.73, "RPBE": 1.88}, {"member": "Ir", "PBEsol": 0.95, "RPBE": 0.95}, {"member": "Pt", "r²SCAN": 0.02, "PBEsol": 0.07, "RPBE": 0.05}, {"member": "Au", "r²SCAN": 0.1, "PBEsol": 0.1, "RPBE": 0.11}, {"member": "Bi", "r²SCAN": 0.24, "PBEsol": 0.01, "RPBE": 0.15}]}, {"quantity": "the guest's binding to the vacancy, positive where they attract, in eV", "methods_and_checks": ["Plane-wave PAW DFT, on paths that a learned potential proposed, in cells of 100 to 120 atoms that learned potentials quenched. The other methods are single points on them, and PBEsol's and RPBE's are scaled to their own volumes. This missed its check. In 16 cases in Pd–Cu–Si and Fe–Ni–B glasses, changes between guests in the main method's mean activation over the host's own atom were set against those in measured activation energies of diffusion (as tabulated by Faupel et al., Rev. Mod. Phys., 2003). They were off by a mean of 0.92 eV, or 105% of their measured size, and 20 of the 45 over 0.3 eV had the right sign. No barrier, binding, substitution energy or vacancy's energy was checked by itself. Sites differ, and one guest's barriers in one host scatter by a median 60% of their mean."], "members": [{"member": "Be", "note": "Its record lists a doubt.", "r²SCAN": -0.16, "PBEsol": -0.14, "RPBE": -0.19}, {"member": "B", "note": "The guest's places with and without the vacancy are 1.4 Å apart, so the difference between two sites might count as binding."}, {"member": "Na", "note": "The guest's places with and without the vacancy are 1.3 Å apart, so the difference between two sites might count as binding."}, {"member": "Mg", "note": "The guest's places with and without the vacancy are 1.5 Å apart, so the difference between two sites might count as binding."}, {"member": "Al", "note": "The guest's places with and without the vacancy are 1.1 Å apart, so the difference between two sites might count as binding."}, {"member": "Si", "note": "The guest's places with and without the vacancy are 1.9 Å apart, so the difference between two sites would count as binding."}, {"member": "K", "note": "The guest's places with and without the vacancy are 1.6 Å apart, so the difference between two sites might count as binding."}, {"member": "Ti", "note": "The pair falls from its start with hardly any barrier, so that is no resting place."}, {"member": "V", "note": "The pair falls from its start with hardly any barrier, so that is no resting place."}, {"member": "Cr"}, {"member": "Mn"}, {"member": "Fe"}, {"member": "Co"}, {"member": "Ni"}, {"member": "Cu", "note": "The pair falls from its start with hardly any barrier, so that is no resting place."}, {"member": "Zn", "note": "The guest's places with and without the vacancy are 1.1 Å apart, so the difference between two sites might count as binding."}, {"member": "Ga", "note": "The guest's places with and without the vacancy are 1.1 Å apart, so the difference between two sites might count as binding."}, {"member": "Y", "note": "The guest's places with and without the vacancy are 2.3 Å apart, so the difference between two sites would count as binding."}, {"member": "Zr", "note": "The guest's places with and without the vacancy are 2.3 Å apart, so the difference between two sites would count as binding."}, {"member": "Nb", "note": "Its record lists a doubt.", "r²SCAN": -0.06, "PBEsol": -0.14, "RPBE": -0.1}, {"member": "Mo", "note": "Beside the vacancy the guest led to an arrangement that is lower for the host's own atom too, and that gain would count as binding."}, {"member": "Ru", "note": "The pair falls from its start with hardly any barrier, so that is no resting place."}, {"member": "Rh", "note": "Beside the vacancy the guest led to an arrangement that is lower for the host's own atom too, and that gain would count as binding."}, {"member": "Ag", "note": "The pair falls from its start with hardly any barrier, so that is no resting place."}, {"member": "In", "note": "The guest's places with and without the vacancy are 1.1 Å apart, so the difference between two sites might count as binding."}, {"member": "Sn", "note": "The pair falls from its start with hardly any barrier, so that is no resting place."}, {"member": "Sb", "note": "Its record lists a doubt.", "r²SCAN": 0.18, "PBEsol": 0.18, "RPBE": 0.16}, {"member": "La", "note": "The guest's places with and without the vacancy are 1.8 Å apart, so the difference between two sites would count as binding."}, {"member": "Hf", "note": "The pair falls from its start with hardly any barrier, so that is no resting place."}, {"member": "Ta", "note": "Its record lists a doubt.", "r²SCAN": -0.19, "PBEsol": -0.26, "RPBE": -0.22}, {"member": "W", "note": "Beside the vacancy the guest led to an arrangement that is lower for the host's own atom too, and that gain would count as binding."}, {"member": "Re", "note": "The vacancy didn't stay open beside this guest."}, {"member": "Ir", "note": "The vacancy didn't stay open beside this guest."}, {"member": "Pt", "r²SCAN": -0.08, "PBEsol": -0.09, "RPBE": -0.05}, {"member": "Au", "r²SCAN": -0.15, "PBEsol": -0.13, "RPBE": -0.1}, {"member": "Bi", "note": "Its record lists a doubt.", "r²SCAN": 0.36, "PBEsol": 0.37, "RPBE": 0.31}]}, {"quantity": "the hop's barrier, in eV", "methods_and_checks": ["Plane-wave PAW DFT, on paths that a learned potential proposed, in cells of 100 to 120 atoms that learned potentials quenched. The other methods are single points on them, and PBEsol's and RPBE's are scaled to their own volumes. This missed its check. In 16 cases in Pd–Cu–Si and Fe–Ni–B glasses, changes between guests in the main method's mean activation over the host's own atom were set against those in measured activation energies of diffusion (as tabulated by Faupel et al., Rev. Mod. Phys., 2003). They were off by a mean of 0.92 eV, or 105% of their measured size, and 20 of the 45 over 0.3 eV had the right sign. No barrier, binding, substitution energy or vacancy's energy was checked by itself. Sites differ, and one guest's barriers in one host scatter by a median 60% of their mean."], "members": [{"member": "Be", "note": "Its record lists a doubt.", "r²SCAN": 0.16, "PBEsol": 0.1, "RPBE": 0.16}, {"member": "B", "note": "Its record lists a doubt.", "r²SCAN": 0.97, "PBEsol": 1.09, "RPBE": 0.88}, {"member": "Na", "note": "From both sites the guest relaxed to within 1 Å of one place, so it makes no hop between them."}, {"member": "Mg", "note": "From both sites the guest relaxed to within 1 Å of one place, so it makes no hop between them."}, {"member": "Al", "note": "The guest hardly rests at its start, as its path rises by under 0.05 eV, on the band or in the single points."}, {"member": "Si", "note": "From both sites the guest relaxed to within 1 Å of one place, so it makes no hop between them."}, {"member": "K", "note": "From both sites the guest relaxed to within 1 Å of one place, so it makes no hop between them."}, {"member": "Ti", "note": "The guest hardly rests at its start, as its path rises by under 0.05 eV, on the band or in the single points."}, {"member": "V", "note": "The guest hardly rests at its start, as its path rises by under 0.05 eV, on the band or in the single points."}, {"member": "Cr"}, {"member": "Mn"}, {"member": "Fe"}, {"member": "Co"}, {"member": "Ni"}, {"member": "Cu", "note": "The guest hardly rests at its start, as its path rises by under 0.05 eV, on the band or in the single points."}, {"member": "Zn", "note": "The guest hardly rests at its start, as its path rises by under 0.05 eV, on the band or in the single points."}, {"member": "Ga", "note": "The guest hardly rests at its start, as its path rises by under 0.05 eV, on the band or in the single points."}, {"member": "Y", "note": "From both sites the guest relaxed to within 1 Å of one place, so it makes no hop between them."}, {"member": "Zr", "note": "From both sites the guest relaxed to within 1 Å of one place, so it makes no hop between them."}, {"member": "Nb", "note": "Its record lists a doubt.", "r²SCAN": 0.08, "PBEsol": 0.05, "RPBE": 0.06}, {"member": "Mo", "note": "Its record lists a doubt.", "r²SCAN": 0.3, "PBEsol": 0.38, "RPBE": 0.37}, {"member": "Ru", "note": "The guest hardly rests at its start, as its path rises by under 0.05 eV, on the band or in the single points."}, {"member": "Rh", "note": "Its record lists a doubt.", "r²SCAN": 0.11, "PBEsol": 0.15, "RPBE": 0.12}, {"member": "Pd", "r²SCAN": 0.18, "PBEsol": 0.19, "RPBE": 0.17}, {"member": "Ag", "note": "The guest hardly rests at its start, as its path rises by under 0.05 eV, on the band or in the single points."}, {"member": "In", "note": "The guest hardly rests at its start, as its path rises by under 0.05 eV, on the band or in the single points."}, {"member": "Sn", "note": "The guest hardly rests at its start, as its path rises by under 0.05 eV, on the band or in the single points."}, {"member": "Sb", "note": "Its record lists a doubt.", "r²SCAN": 0.19, "PBEsol": 0.16, "RPBE": 0.16}, {"member": "La", "note": "From both sites the guest relaxed to within 1 Å of one place, so it makes no hop between them."}, {"member": "Hf", "note": "The guest hardly rests at its start, as its path rises by under 0.05 eV, on the band or in the single points."}, {"member": "Ta", "note": "Its record lists a doubt.", "r²SCAN": 0.09, "PBEsol": 0.08, "RPBE": 0.07}, {"member": "W", "note": "Its record lists a doubt.", "r²SCAN": 0.43, "PBEsol": 0.39, "RPBE": 0.42}, {"member": "Re", "note": "Beside this guest, a host atom (Si) moved into the vacancy, so the guest doesn't make this hop."}, {"member": "Ir", "note": "Beside this guest, a host atom (Si) moved into the vacancy, so the guest doesn't make this hop."}, {"member": "Pt", "PBEsol": 0.18, "RPBE": 0.23}, {"member": "Au", "note": "The guest hardly rests at its start, as its path rises by under 0.05 eV, on the band or in the single points."}, {"member": "Bi", "note": "Its record lists a doubt.", "r²SCAN": 0.28, "PBEsol": 0.27, "RPBE": 0.19}]}, {"quantity": "the energy of forming the vacancy beside the guest and making the hop, over that for the host's own atom, in eV", "methods_and_checks": ["Plane-wave PAW DFT, on paths that a learned potential proposed, in cells of 100 to 120 atoms that learned potentials quenched. The other methods are single points on them, and PBEsol's and RPBE's are scaled to their own volumes. This missed its check. In 16 cases in Pd–Cu–Si and Fe–Ni–B glasses, changes between guests in the main method's mean activation over the host's own atom were set against those in measured activation energies of diffusion (as tabulated by Faupel et al., Rev. Mod. Phys., 2003). They were off by a mean of 0.92 eV, or 105% of their measured size, and 20 of the 45 over 0.3 eV had the right sign. No barrier, binding, substitution energy or vacancy's energy was checked by itself. Sites differ, and one guest's barriers in one host scatter by a median 60% of their mean."], "members": [{"member": "Be", "note": "Its record lists a doubt.", "r²SCAN": 0.15, "PBEsol": 0.05, "RPBE": 0.18}, {"member": "B", "note": "The guest's places with and without the vacancy are 1.4 Å apart, so the difference between two sites might count as binding."}, {"member": "Na", "note": "From both sites the guest relaxed to within 1 Å of one place, so it makes no hop between them."}, {"member": "Mg", "note": "From both sites the guest relaxed to within 1 Å of one place, so it makes no hop between them."}, {"member": "Al", "note": "The guest hardly rests at its start, as its path rises by under 0.05 eV, on the band or in the single points."}, {"member": "Si", "note": "From both sites the guest relaxed to within 1 Å of one place, so it makes no hop between them."}, {"member": "K", "note": "From both sites the guest relaxed to within 1 Å of one place, so it makes no hop between them."}, {"member": "Ti", "note": "The guest hardly rests at its start, as its path rises by under 0.05 eV, on the band or in the single points."}, {"member": "V", "note": "The guest hardly rests at its start, as its path rises by under 0.05 eV, on the band or in the single points."}, {"member": "Cr"}, {"member": "Mn"}, {"member": "Fe"}, {"member": "Co"}, {"member": "Ni"}, {"member": "Cu", "note": "The guest hardly rests at its start, as its path rises by under 0.05 eV, on the band or in the single points."}, {"member": "Zn", "note": "The guest hardly rests at its start, as its path rises by under 0.05 eV, on the band or in the single points."}, {"member": "Ga", "note": "The guest hardly rests at its start, as its path rises by under 0.05 eV, on the band or in the single points."}, {"member": "Y", "note": "From both sites the guest relaxed to within 1 Å of one place, so it makes no hop between them."}, {"member": "Zr", "note": "From both sites the guest relaxed to within 1 Å of one place, so it makes no hop between them."}, {"member": "Nb", "note": "Its record lists a doubt.", "r²SCAN": -0.04, "PBEsol": 0.0, "RPBE": -0.01}, {"member": "Mo", "note": "Beside the vacancy the guest led to an arrangement that is lower for the host's own atom too, and that gain would count as binding."}, {"member": "Ru", "note": "The guest hardly rests at its start, as its path rises by under 0.05 eV, on the band or in the single points."}, {"member": "Rh", "note": "Beside the vacancy the guest led to an arrangement that is lower for the host's own atom too, and that gain would count as binding."}, {"member": "Ag", "note": "The guest hardly rests at its start, as its path rises by under 0.05 eV, on the band or in the single points."}, {"member": "In", "note": "The guest hardly rests at its start, as its path rises by under 0.05 eV, on the band or in the single points."}, {"member": "Sn", "note": "The guest hardly rests at its start, as its path rises by under 0.05 eV, on the band or in the single points."}, {"member": "Sb", "note": "Its record lists a doubt.", "r²SCAN": -0.17, "RPBE": -0.17}, {"member": "La", "note": "From both sites the guest relaxed to within 1 Å of one place, so it makes no hop between them."}, {"member": "Hf", "note": "The guest hardly rests at its start, as its path rises by under 0.05 eV, on the band or in the single points."}, {"member": "Ta", "note": "Its record lists a doubt.", "r²SCAN": 0.11, "PBEsol": 0.15, "RPBE": 0.12}, {"member": "W", "note": "Beside the vacancy the guest led to an arrangement that is lower for the host's own atom too, and that gain would count as binding."}, {"member": "Re", "note": "Beside this guest, a host atom (Si) moved into the vacancy, so the guest doesn't make this hop."}, {"member": "Ir", "note": "Beside this guest, a host atom (Si) moved into the vacancy, so the guest doesn't make this hop."}, {"member": "Pt", "r²SCAN": 0.11, "PBEsol": 0.08, "RPBE": 0.11}, {"member": "Au", "note": "The guest hardly rests at its start, as its path rises by under 0.05 eV, on the band or in the single points."}, {"member": "Bi", "note": "Its record lists a doubt.", "r²SCAN": -0.25, "PBEsol": -0.28, "RPBE": -0.28}]}]}